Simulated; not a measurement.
{"formula": "YZrFe2Ge2C", "space_group": "Cm", "property": "magnetic moments under pressure", "method": {"name": "r²SCAN, from cells of slightly less and more volume with the shape and atoms relaxed, at 0 K", "program": "dft", "known_error": "In our tests of r²SCAN on three strongly magnetic metals, the net moment's fall with pressure was within 12% of the measured one in two of them, but three times too small in YFe₂, and in 29 crystals whose d ln m/d ln V was 1 or more, another meta-GGA found no magnetic order in half, and typically differed by a factor of two in the rest."}, "notes": ["The remaining notes are on the crystal's structure and ground state.", "r²SCAN puts the magnetic metals Cr, Fe and Co too low in energy beside many of their compounds, so one that has been made can seem unstable, most of all where that element is among its competing phases.", "A non-collinear magnetic order, of which none was calculated, may be lower.", "r²SCAN can give a metal moments that are too large, or that the real one lacks, and can choose the wrong order."], "caution": "The crystal's structure or ground state is in some doubt; see the notes after the results.", "values": {"log_moment_slope_with_log_volume": 1.01, "hydrostatic_bulk_modulus_GPa": 129}, "structure": {"cell": {"a": 10.491, "b": 3.712, "c": 6.834, "beta": 124.75}, "sites": [["Y", "2a", 0, 0, 0], ["Zr", "2a", 0.1247, 0, 0.5672], ["Fe", "2a", 0.3623, 0, 0.2076], ["Fe", "2a", 0.766, 0, 0.3656], ["Ge", "2a", 0.4155, 0, 0.6139], ["Ge", "2a", 0.7063, 0, 0.9483], ["C", "2a", 0.5691, 0, 0.3075]], "relaxed_in": "r²SCAN", "starting_structure": "a calculated one from the Open Quantum Materials Database"}, "ground_state": {"method": "r²SCAN", "program": "dft", "energy_above_hull_meV_per_atom": 84, "magnetic_order": "antiferromagnetic"}, "notes_on_the_results": {"notes": ["With 2% less and more volume (steps of 0.02 in ln V), and the shape and atoms relaxed, in the same magnetic order, the pressure changes by +2.70 and −2.47 GPa, which is a bulk modulus of 129 GPa. Each 1% of volume changes a by 0.33%, b by 0.25% and c by 0.40%, and the angles too.", "The integral of the spin density's size, which is 0.83 μB per atom, changes by −2.07% when squeezed and by +1.98% when stretched, so d ln m/d ln V is 1.01.", "The remaining notes are on the crystal's structure and ground state.", "Against the structure on which the magnetic orders were first compared, the lowest one's relaxation strains the crystal by up to 3.0% and shifts atoms by up to 0.09 Å."]}, "run_times": {"this_property": ["r²SCAN relaxation in a fixed cell, 7 runs (14 atoms, 480 k-points, spin-polarised): from 84 s (1 step) to 3.9 min (5 steps) on 16 vCPUs (AMD EPYC), summing to 16 min."]}}